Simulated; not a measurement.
{"formula": "MgZnSn2As4", "space_group": "I-4", "property": "point defect", "of": {"defect": "Zn on Mg's site"}, "method": {"name": "HSE06 supercell at one k-point, with the atoms held where r²SCAN+rVV10 left them after a search in PBEsol, and corrected for its size", "program": "VASP 6.6.1, with our DFT code for the band gap and the permittivities, and pydefect 0.10.1 for the correction", "known_error": "This sort of defect wasn't checked systematically, but donors' levels deeper than 0.1 eV were 0.3 eV from measured ones on average, and anion vacancies' 0.5 eV."}, "notes": ["Charges from +2 to −2 were calculated, in a supercell of 48 atoms whose images lie 11.1 Å apart. There, at one mean-value k-point, away from Γ, VASP relaxed eleven defect structures with PBEsol, and then, with r²SCAN+rVV10, the best at each charge that the defect held. A relaxation stops, often at its first step in the second functional, once it is predicted to gain under 4 meV more in the first or 8 meV in the second, and that gain is counted. One that runs out of steps may have up to 50 meV left. The size correction (after Kumagai and Oba) uses a static permittivity of 13.6 to 14.1 by axis.", "An electron that might trap itself beside it wasn't sought. Only the nearest neighbours are listed, so longer bonds may be left out."], "caution": "The crystal's structure or ground state is in some doubt; see the notes after the results.", "values": {"host_band_gap_eV": 0.97, "stable_charges": [0], "transition_levels": []}, "structure": {"cell": {"a": 5.942, "c": 11.848}, "sites": [["Mg", "2a", 0, 0, 0], ["Zn", "2c", 0, 0.5, 0.25], ["Sn", "2b", 0, 0, 0.5], ["Sn", "2d", 0, 0.5, 0.75], ["As", "8g", 0.2376, 0.2593, 0.1288]], "relaxed_in": "r²SCAN+rVV10", "starting_structure": "a calculated one from the Open Quantum Materials Database"}, "ground_state": {"method": "r²SCAN+rVV10", "program": "our DFT code", "energy_above_hull_meV_per_atom": 8, "magnetic_order": "none"}, "notes_on_the_results": {"notes": ["VASP then ran HSE06 on one of the defect's structures and on the perfect cell, with the atoms held. Those are the states that were stable in r²SCAN or might become so, and the hybrid hasn't tested any other charge. The valence-band top is the perfect cell's highest level, moved by r²SCAN's step from its k-point to the true top, and the gap of 1.0 eV is HSE06's by our DFT code. These values leave out spin–orbit coupling, which narrows the ground state's gap by 0.08 eV.", "The defect is neutral at every Fermi level, with no level found in the gap. No positive state was found to be stable in the gap. No negative state was found to be stable in the gap.", "Counting from the valence-band top, the study from r²SCAN+rVV10's energies, in the same gap, has no level in the gap.", "At a charge of 0, it has 4 As at 2.47 Å, where Mg had 4 As at 2.59 Å.", "The remaining notes are on the crystal's structure and ground state.", "At its size, the gap in r²SCAN+rVV10 is typically 20 to 40% too narrow, by our tests, and can be under half the real one."]}, "run_times": {"this_property": ["Our DFT code, r²SCAN single point, 2 runs (8 atoms): 8 s (4×4×4 k-mesh) and 13 s (200 k-points) on 4 vCPUs.", "Our DFT code, r²SCAN single point with band energies, 3 runs (8 atoms): from 9 s (5×5×5 k-mesh, bands at 4 k-points) to 29 s (128 k-points, bands at 97 k-points) on 4 vCPUs (AMD EPYC), summing to 49 s.", "Our DFT code, HSE06 single point with band energies (8 atoms, 75 k-points, bands at 1 k-point): 51 s on 16 vCPUs (AMD EPYC).", "Our DFT code, r²SCAN DFPT Γ-point phonons, permittivity and Born charges with their ground state (8 atoms, 200 k-points, further k-points of its own for the field's response): 2.3 min on 16 vCPUs (AMD EPYC).", "pydefect, finite-size charge corrections, 11 runs: 2 to 3 s each on 4 vCPUs, summing to 27 s.", "Its runs, timed or not, include those on the perfect crystal, and the semilocal search for the defect's structures."]}}